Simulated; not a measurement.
{"formula": "LaVO3", "space_group": "P2_1/c", "property": "shifts of the vibrations at Γ with pressure", "method": {"name": "harmonic modes at Γ, from force constants by displacements in r²SCAN+U, in cells with 2% less and more volume, with the shape and atoms relaxed, in the same magnetic order", "program": "The DFT code, with our own scripts for the modes and their slopes", "known_error": "We haven't tested a magnet's slopes against measurement, but in 14 insulators without moments, half of 62 measured slopes, all under 10 cm⁻¹ per GPa, were met within 0.4."}, "notes": ["A Grüneisen parameter is −d ln ν/d ln V, and a slope is that times the frequency over the bulk modulus, both at zero pressure and 0 K.", "In our tests, two codes' Grüneisen parameters differed by up to 0.15 for lines above 170 cm⁻¹, and mostly by up to 0.4 for those from 90 to 150, and none under 90 was compared. For a line near 90 cm⁻¹ that pressure softens fast, they were −5.9 and −4.4.", "Polar modes are taken at their transverse frequencies.", "The remaining notes are on the crystal's structure and ground state.", "In our tests on oxides, the gap in r²SCAN with a U missed measured ones by 0.5 eV on average, and was about as often too wide as too narrow.", "r²SCAN+U can choose the wrong magnetic order, or give one to a crystal that really has none.", "With a U, an order of the d orbitals can distort a crystal far more than it really does."], "caution": "The crystal's structure or ground state is in some doubt; see the notes after the results.", "values": {"highest_mode_slope_cm-1_per_GPa": 5.8, "highest_mode_gruneisen_parameter": 1.51, "least_gruneisen_parameter_of_modes_from_50_cm-1": -1.9, "modes": [{"frequency_cm-1": 76, "symmetry": "Ag", "allowed_in": "Raman", "gruneisen_parameter": -0.7, "slope_cm-1_per_GPa": -0.3, "kinetic_energy_and_motion": "La 86%"}, {"frequency_cm-1": 84, "symmetry": "Au", "allowed_in": "infrared", "gruneisen_parameter": 1.3, "slope_cm-1_per_GPa": 0.6, "kinetic_energy_and_motion": "La 92%"}, {"frequency_cm-1": 102, "symmetry": "Bg", "allowed_in": "Raman", "gruneisen_parameter": 1.3, "slope_cm-1_per_GPa": 0.7, "kinetic_energy_and_motion": "La 95%"}, {"frequency_cm-1": 118, "symmetry": "Bu", "allowed_in": "infrared", "gruneisen_parameter": 1.1, "slope_cm-1_per_GPa": 0.7, "kinetic_energy_and_motion": "La 89%"}, {"frequency_cm-1": 126, "symmetry": "Ag", "allowed_in": "Raman", "gruneisen_parameter": 1.2, "slope_cm-1_per_GPa": 0.8, "kinetic_energy_and_motion": "La 59%, O 41%"}, {"frequency_cm-1": 127, "symmetry": "Au", "allowed_in": "infrared", "gruneisen_parameter": 1.9, "slope_cm-1_per_GPa": 1.3, "kinetic_energy_and_motion": "La 83%"}, {"frequency_cm-1": 132, "symmetry": "Ag", "allowed_in": "Raman", "gruneisen_parameter": 2.0, "slope_cm-1_per_GPa": 1.5, "kinetic_energy_and_motion": "La 98%"}, {"frequency_cm-1": 133, "symmetry": "Bg", "allowed_in": "Raman", "gruneisen_parameter": -1.9, "slope_cm-1_per_GPa": -1.4, "kinetic_energy_and_motion": "O 94%"}, {"frequency_cm-1": 136, "symmetry": "Bg", "allowed_in": "Raman", "gruneisen_parameter": 1.6, "slope_cm-1_per_GPa": 1.2, "kinetic_energy_and_motion": "La 99%"}, {"frequency_cm-1": 153, "symmetry": "Bg", "allowed_in": "Raman", "gruneisen_parameter": -0.9, "slope_cm-1_per_GPa": -0.8, "kinetic_energy_and_motion": "O 82%, La 18%"}, {"frequency_cm-1": 158, "symmetry": "Au", "allowed_in": "infrared", "gruneisen_parameter": 1.6, "slope_cm-1_per_GPa": 1.4, "kinetic_energy_and_motion": "La 44%, O 29%, V 27%"}, {"frequency_cm-1": 161, "symmetry": "Bu", "allowed_in": "infrared", "gruneisen_parameter": 2.1, "slope_cm-1_per_GPa": 1.9, "kinetic_energy_and_motion": "O 40%, La 36%, V 24%"}, {"frequency_cm-1": 161, "symmetry": "Bg", "allowed_in": "Raman", "gruneisen_parameter": 1.1, "slope_cm-1_per_GPa": 1.0, "kinetic_energy_and_motion": "La 70%, O 30%"}, {"frequency_cm-1": 170, "symmetry": "Bu", "allowed_in": "infrared", "gruneisen_parameter": 2.05, "slope_cm-1_per_GPa": 2.0, "kinetic_energy_and_motion": "La 38%, O 33%, V 28%"}, {"frequency_cm-1": 174, "symmetry": "Ag", "allowed_in": "Raman", "gruneisen_parameter": 0.63, "slope_cm-1_per_GPa": 0.6, "kinetic_energy_and_motion": "La 53%, O 47%"}, {"frequency_cm-1": 179, "symmetry": "Au", "allowed_in": "infrared", "gruneisen_parameter": 1.17, "slope_cm-1_per_GPa": 1.2, "kinetic_energy_and_motion": "V 53%, O 39%"}, {"frequency_cm-1": 185, "symmetry": "Bu", "allowed_in": "infrared", "gruneisen_parameter": 1.01, "slope_cm-1_per_GPa": 1.1, "kinetic_energy_and_motion": "V 58%, O 38%"}, {"frequency_cm-1": 234, "symmetry": "Ag", "allowed_in": "Raman", "gruneisen_parameter": 3.01, "slope_cm-1_per_GPa": 4.0, "kinetic_energy_and_motion": "O 99%"}, {"frequency_cm-1": 248, "symmetry": "Au", "allowed_in": "infrared", "gruneisen_parameter": 1.36, "slope_cm-1_per_GPa": 1.9, "kinetic_energy_and_motion": "V 58%, O 42%"}, {"frequency_cm-1": 251, "symmetry": "Ag", "allowed_in": "Raman", "gruneisen_parameter": 0.06, "slope_cm-1_per_GPa": 0.1, "kinetic_energy_and_motion": "O 100%"}, {"frequency_cm-1": 255, "symmetry": "Bu", "allowed_in": "infrared", "gruneisen_parameter": 0.95, "slope_cm-1_per_GPa": 1.4, "kinetic_energy_and_motion": "O 65%, V 30%"}, {"frequency_cm-1": 256, "symmetry": "Au", "allowed_in": "infrared", "gruneisen_parameter": 0.98, "slope_cm-1_per_GPa": 1.4, "kinetic_energy_and_motion": "V 62%, O 38%"}, {"frequency_cm-1": 288, "symmetry": "Au", "allowed_in": "infrared", "gruneisen_parameter": 1.17, "slope_cm-1_per_GPa": 1.9, "kinetic_energy_and_motion": "O 68%, V 32%"}, {"frequency_cm-1": 298, "symmetry": "Ag", "allowed_in": "Raman", "gruneisen_parameter": 0.54, "slope_cm-1_per_GPa": 0.9, "kinetic_energy_and_motion": "O 98%"}, {"frequency_cm-1": 301, "symmetry": "Au", "allowed_in": "infrared", "gruneisen_parameter": 0.73, "slope_cm-1_per_GPa": 1.2, "kinetic_energy_and_motion": "O 83%, V 16%"}, {"frequency_cm-1": 309, "symmetry": "Bu", "allowed_in": "infrared", "gruneisen_parameter": 1.05, "slope_cm-1_per_GPa": 1.8, "kinetic_energy_and_motion": "O 71%, V 27%"}, {"frequency_cm-1": 318, "symmetry": "Au", "allowed_in": "infrared", "gruneisen_parameter": 1.54, "slope_cm-1_per_GPa": 2.8, "kinetic_energy_and_motion": "O 56%, V 35%"}, {"frequency_cm-1": 322, "symmetry": "Bg", "allowed_in": "Raman", "gruneisen_parameter": 1.01, "slope_cm-1_per_GPa": 1.8, "kinetic_energy_and_motion": "O 98%"}, {"frequency_cm-1": 329, "symmetry": "Bu", "allowed_in": "infrared", "gruneisen_parameter": 0.8, "slope_cm-1_per_GPa": 1.5, "kinetic_energy_and_motion": "O 59%, V 40%"}, {"frequency_cm-1": 334, "symmetry": "Bg", "allowed_in": "Raman", "gruneisen_parameter": 1.31, "slope_cm-1_per_GPa": 2.5, "kinetic_energy_and_motion": "O 92%"}, {"frequency_cm-1": 338, "symmetry": "Au", "allowed_in": "infrared", "gruneisen_parameter": 0.9, "slope_cm-1_per_GPa": 1.7, "kinetic_energy_and_motion": "O 50%, V 50%"}, {"frequency_cm-1": 352, "symmetry": "Bu", "allowed_in": "infrared", "gruneisen_parameter": 1.36, "slope_cm-1_per_GPa": 2.7, "kinetic_energy_and_motion": "V 86%"}, {"frequency_cm-1": 353, "symmetry": "Au", "allowed_in": "infrared", "gruneisen_parameter": 1.25, "slope_cm-1_per_GPa": 2.5, "kinetic_energy_and_motion": "V 96%"}, {"frequency_cm-1": 359, "symmetry": "Bu", "allowed_in": "infrared", "gruneisen_parameter": 1.35, "slope_cm-1_per_GPa": 2.8, "kinetic_energy_and_motion": "V 88%"}, {"frequency_cm-1": 361, "symmetry": "Au", "allowed_in": "infrared", "gruneisen_parameter": 1.44, "slope_cm-1_per_GPa": 2.9, "kinetic_energy_and_motion": "O 72%, V 27%"}, {"frequency_cm-1": 362, "symmetry": "Bg", "allowed_in": "Raman", "gruneisen_parameter": 0.78, "slope_cm-1_per_GPa": 1.6, "kinetic_energy_and_motion": "O 98%"}, {"frequency_cm-1": 364, "symmetry": "Bu", "allowed_in": "infrared", "gruneisen_parameter": 1.42, "slope_cm-1_per_GPa": 2.9, "kinetic_energy_and_motion": "O 70%, V 29%"}, {"frequency_cm-1": 379, "symmetry": "Bu", "allowed_in": "infrared", "gruneisen_parameter": 1.08, "slope_cm-1_per_GPa": 2.3, "kinetic_energy_and_motion": "O 60%, V 40%"}, {"frequency_cm-1": 386, "symmetry": "Bu", "allowed_in": "infrared", "gruneisen_parameter": 1.27, "slope_cm-1_per_GPa": 2.8, "kinetic_energy_and_motion": "V 51%, O 48%"}, {"frequency_cm-1": 400, "symmetry": "Ag", "allowed_in": "Raman", "gruneisen_parameter": 0.76, "slope_cm-1_per_GPa": 1.7, "kinetic_energy_and_motion": "O 100%"}, {"frequency_cm-1": 417, "symmetry": "Ag", "allowed_in": "Raman", "gruneisen_parameter": 0.71, "slope_cm-1_per_GPa": 1.7, "kinetic_energy_and_motion": "O 100%"}, {"frequency_cm-1": 420, "symmetry": "Bu", "allowed_in": "infrared", "gruneisen_parameter": 0.35, "slope_cm-1_per_GPa": 0.8, "kinetic_energy_and_motion": "O 74%, V 23%"}, {"frequency_cm-1": 421, "symmetry": "Au", "allowed_in": "infrared", "gruneisen_parameter": 0.98, "slope_cm-1_per_GPa": 2.3, "kinetic_energy_and_motion": "O 49%, V 47%"}, {"frequency_cm-1": 466, "symmetry": "Ag", "allowed_in": "Raman", "gruneisen_parameter": 3.18, "slope_cm-1_per_GPa": 8.4, "kinetic_energy_and_motion": "O 100%; stretches V–O"}, {"frequency_cm-1": 474, "symmetry": "Ag", "allowed_in": "Raman", "gruneisen_parameter": 2.05, "slope_cm-1_per_GPa": 5.5, "kinetic_energy_and_motion": "O 100%; stretches V–O"}, {"frequency_cm-1": 478, "symmetry": "Bg", "allowed_in": "Raman", "gruneisen_parameter": 3.17, "slope_cm-1_per_GPa": 8.6, "kinetic_energy_and_motion": "O 100%; stretches V–O"}, {"frequency_cm-1": 488, "symmetry": "Bg", "allowed_in": "Raman", "gruneisen_parameter": 0.75, "slope_cm-1_per_GPa": 2.1, "kinetic_energy_and_motion": "O 100%"}, {"frequency_cm-1": 506, "symmetry": "Au", "allowed_in": "infrared", "gruneisen_parameter": 1.89, "slope_cm-1_per_GPa": 5.4, "kinetic_energy_and_motion": "O 77%, V 23%; stretches V–O"}, {"frequency_cm-1": 514, "symmetry": "Au", "allowed_in": "infrared", "gruneisen_parameter": 1.72, "slope_cm-1_per_GPa": 5.0, "kinetic_energy_and_motion": "O 78%, V 22%; stretches V–O"}, {"frequency_cm-1": 521, "symmetry": "Bu", "allowed_in": "infrared", "gruneisen_parameter": 2.65, "slope_cm-1_per_GPa": 7.8, "kinetic_energy_and_motion": "O 90%; stretches V–O"}, {"frequency_cm-1": 524, "symmetry": "Bu", "allowed_in": "infrared", "gruneisen_parameter": 2.7, "slope_cm-1_per_GPa": 8.0, "kinetic_energy_and_motion": "O 91%; stretches V–O"}, {"frequency_cm-1": 527, "symmetry": "Au", "allowed_in": "infrared", "gruneisen_parameter": 2.51, "slope_cm-1_per_GPa": 7.5, "kinetic_energy_and_motion": "O 91%; stretches V–O"}, {"frequency_cm-1": 547, "symmetry": "Au", "allowed_in": "infrared", "gruneisen_parameter": 2.51, "slope_cm-1_per_GPa": 7.8, "kinetic_energy_and_motion": "O 93%; stretches V–O"}, {"frequency_cm-1": 559, "symmetry": "Bu", "allowed_in": "infrared", "gruneisen_parameter": 2.34, "slope_cm-1_per_GPa": 7.4, "kinetic_energy_and_motion": "O 95%; stretches V–O"}, {"frequency_cm-1": 626, "symmetry": "Bg", "allowed_in": "Raman", "gruneisen_parameter": 1.69, "slope_cm-1_per_GPa": 6.0, "kinetic_energy_and_motion": "O 98%; stretches V–O"}, {"frequency_cm-1": 661, "symmetry": "Bg", "allowed_in": "Raman", "gruneisen_parameter": 1.47, "slope_cm-1_per_GPa": 5.5, "kinetic_energy_and_motion": "O 100%; stretches V–O"}, {"frequency_cm-1": 676, "symmetry": "Ag", "allowed_in": "Raman", "gruneisen_parameter": 1.51, "slope_cm-1_per_GPa": 5.8, "kinetic_energy_and_motion": "O 100%; stretches V–O"}], "bulk_modulus_GPa": 177, "percent_change_of_axes_for_1_percent_of_volume": {"a": 0.22, "b": 0.42, "c": 0.3}}, "structure": {"cell": {"a": 5.558, "b": 5.501, "c": 9.679, "beta": 124.84}, "sites": [["La", "4e", 0.2464, 0.0289, 0.7505], ["V", "2a", 0, 0, 0], ["V", "2d", 0.5, 0, 0.5], ["O", "4e", 0.1757, 0.2186, 0.4593], ["O", "4e", 0.2363, 0.7179, 0.4581], ["O", "4e", 0.3293, 0.0133, 0.2534]], "relaxed_in": "r²SCAN+U (U = 1 eV on V)", "starting_structure": "a measured one from the Crystallography Open Database"}, "ground_state": {"method": "r²SCAN+U", "program": "dft", "energy_above_hull_meV_per_atom": 0, "magnetic_order": "antiferromagnetic"}, "notes_on_the_results": {"notes": ["A separate calculation of its harmonic spectrum, by frozen waves, found no imaginary mode at its own wavevectors.", "The remaining notes are on the crystal's structure and ground state.", "The crystal's structure is within 0.1 Å of space group Pnma.", "The crystal's relaxation began in space group Pnma with 20 atoms in the primitive cell, and didn't keep that symmetry.", "The lowest calculated mixture of competing phases rests on the fitted energy of V, with which that metal's compounds are usually off by 0.1 eV for each of its atoms, and seldom by over 0.3. Alloys and other metal-rich compounds of V are left out in r²SCAN+U, and one of them might lower the mixture."]}, "run_times": {"this_property": ["r²SCAN+U relaxation in a fixed cell, 9 runs (20 atoms, 150 k-points, spin-polarised): from 35 s (1 step) to 3.4 min (4 steps) on 16 vCPUs, summing to 18 min.", "r²SCAN+U finite-difference Γ-point phonons with their ground state, 3 runs (20 atoms, 96 k-points, spin-polarised): 51 to 63 min each on 16 vCPUs (AMD EPYC), summing to 2.8 h.", "Together these used 50 vCPU-hours."]}}